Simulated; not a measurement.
{"formula": "CdZn3O4", "space_group": "Pmn2_1", "property": "self-trapping of a carrier as a small polaron", "of": {"carrier": "electron"}, "method": {"name": "r²SCAN supercell at one k-point, searched from several distortions in PBEsol, with the carrier's self-interaction avoided by taking its energy from an orbital of the distorted, neutral cell and its forces from a run with a twentieth of it", "program": "VASP 6.6.1, with our DFT code for the permittivities", "known_error": "In 34 cases in oxides and halides, of which only three were free holes, it agreed with measurement on whether a carrier traps itself."}, "notes": ["A starting distortion around a single atom was calculated for Zn and Cd, and for no other element.", "Only a few of the crystal's bonds and sites were distorted, so a trap elsewhere isn't ruled out.", "The remaining notes are on the crystal's structure and ground state.", "The gap of an oxide of Zn, Cd, In or tetravalent Sn in r²SCAN is often half the real one."], "caution": "The crystal's structure or ground state is in some doubt; see the notes after the results.", "structure": {"cell": {"a": 6.657, "b": 5.757, "c": 5.338}, "sites": [["Cd", "2a", 0, 0.1637, 0], ["Zn", "2a", 0, 0.8226, 0.4986], ["Zn", "4b", 0.2486, 0.3361, 0.5005], ["O", "2a", 0, 0.1585, 0.583], ["O", "2a", 0, 0.8025, 0.129], ["O", "4b", 0.2325, 0.6545, 0.6319]], "relaxed_in": "r²SCAN", "starting_structure": "a calculated one from the Alexandria database"}, "values": {"trapping_energy_eV": 0.0}, "ground_state": {"method": "r²SCAN", "program": "our DFT code", "energy_above_hull_meV_per_atom": 25, "magnetic_order": "none"}, "notes_on_the_results": {"notes": ["The supercell has 64 atoms, and its images lie 10.3 Å apart. In that cell, at one mean-value k-point, away from Γ, VASP relaxed four starting distortions with PBEsol, in which none bound the electron, and then the likeliest of them with r²SCAN. In r²SCAN, at that k-point, the undistorted cell's lowest empty orbital is 57% on O, 28% on Zn and 15% on Cd, counting only what lies within spheres about the atoms, which would miss much of it if it is s-like.", "No self-trapped electron was found. From the likeliest starting structure it spread too far to count as localised in both functionals, even when the forces that it exerts on the atoms were artificially increased. So the trapping energy is given as 0. A large polaron, wider than the cell, isn't ruled out.", "The remaining notes are on the crystal's structure and ground state.", "Learned potentials relaxed some other structures of this formula and put them higher, and DFT didn't calculate them, so one may still be lower."]}, "run_times": {"this_property": ["Our DFT code, r²SCAN single point (16 atoms, 48 k-points): 13 s on 4 vCPUs (Intel Xeon).", "Our DFT code, r²SCAN DFPT Γ-point phonons, permittivity and Born charges with their ground state (16 atoms, 200 k-points, 990-point k-mesh for the density and further k-points of its own for the field's response): 4.9 min on 16 vCPUs (AMD EPYC)."]}}